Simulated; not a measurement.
{"formula": "SrH2", "space_group": "P6_3/mmc", "property": "elastic stiffness", "method": {"name": "r²SCAN, from the stresses under strains of about 1% with the atoms relaxed, at 0 K", "program": "dft", "known_error": "In our tests of r²SCAN on semiconductors and insulators without moments, the bulk modulus was typically 6% from the measured one (167 crystals), and the shear modulus 4%, mostly too high (57)."}, "notes": ["The constants are the independent ones, in Voigt's notation, with x along a and y in the plane of a and b.", "The first three moduli are a polycrystal's, as Hill's means of Reuss's and Voigt's bounds, and they give the sound speeds and the Debye temperature. The hydrostatic bulk modulus is a single crystal's, in the limit of zero pressure. The minimum conductivity is Cahill's estimate of what vibrations alone would carry in the same solid fully disordered, at high temperature, and isn't the crystal's.", "An elastically stable crystal can still have unstable vibrations.", "The remaining notes are on the crystal's structure and ground state.", "A real form can lie above another if it is made at high pressure or temperature. DFT can also misrank two forms, as r²SCAN puts rutile above anatase, and hcp Co above bcc.", "The gap in r²SCAN is typically 20 to 30% too narrow, by our tests."], "structure": {"cell": {"a": 4.107, "c": 5.698}, "sites": [["Sr", "2c", "1/3", "2/3", 0.25], ["H", "2a", 0, 0, 0], ["H", "2d", "1/3", "2/3", 0.75]], "relaxed_in": "r²SCAN", "starting_structure": "a calculated one from the Materials Project"}, "values": {"bulk_modulus_GPa": 41.1, "shear_modulus_GPa": 26.7, "young_modulus_GPa": 65.8, "poisson_ratio": 0.23, "elastically_stable": true, "elastic_constants_GPa": {"C11": 87.8, "C12": 48.4, "C13": 17.2, "C33": 53.3, "C44": 35.6}, "density_g_per_cm3": 3.58, "hydrostatic_bulk_modulus_GPa": 38.3, "bulk_modulus_bounds_GPa": [38.3, 43.8], "shear_modulus_bounds_GPa": [25.4, 27.9], "universal_anisotropy_index": 0.64, "bulk_over_shear_modulus": 1.54, "young_moduli_along_x_y_z_GPa": [59.9, 59.9, 49.0], "linear_compressibilities_along_x_y_z_per_TPa": [5.41, 5.41, 15.3], "longitudinal_sound_speed_km_per_s": 4.63, "transverse_sound_speed_km_per_s": 2.73, "mean_sound_speed_km_per_s": 3.03, "debye_temperature_K": 375, "minimum_lattice_thermal_conductivity_W_per_m_K": 0.97}, "measured": ["The measured bulk modulus is 42.4 GPa, extrapolated to zero pressure from above about 7 GPa, at room temperature, by x-ray diffraction under compression, on a powder (Nakano et al., Science and Technology of Advanced Materials, 2026).", "A bulk modulus that is fitted to volumes under pressure depends on how fast the fit lets it rise with pressure, and can be off by several per cent. At room temperature it also tends to lie below its value at 0 K.", "Measured on SrH2 (orthorhombic, Pnma): density 3.26 g/cm³.", "Measured on SrH2 (distorted PbCl2 type, Pnma): density 3.27 g/cm³."], "ground_state": {"method": "r²SCAN", "program": "dft", "energy_above_hull_meV_per_atom": 45, "magnetic_order": "none"}, "notes_on_the_results": {"notes": ["The remaining notes are on the crystal's structure and ground state.", "The crystal lies 45 meV per atom above another structure of this formula, a measured one (COD 4030810) in space group Pnma."]}, "run_times": {"this_property": ["r²SCAN relaxation in a fixed cell for the elastic constants, 4 runs (6 atoms, 245 k-points): from 7 s (1 step) to 17 s (3 steps) on 4 vCPUs (Intel Xeon), summing to 43 s."]}}